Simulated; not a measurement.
{"formula": "La2OSe2", "space_group": "P2_1/c", "property": "orbital make-up of the electronic states", "method": {"name": "r²SCAN, with Löwdin's projections of the states", "program": "our DFT code", "known_error": "In our tests on 61 crystals, our DFT code and VASP agreed within 0.05 eV on a centre and 1 point on a share nine times in ten, but another choice of orbitals often changes a share by 10 to 60% of itself, and typically moves a centre by 0.1 eV, or by 0.3 for an early metal's d and 0.7 for a metal's p."}, "notes": ["Our DFT code projects the states on free atoms' orbitals, made orthogonal by Löwdin's method, and our own script averages over energy, so counts and shares are approximate.", "A shell's centre is the mean energy of the middle 80% of its filled states, over all its element's atoms, and its marks are the means around their 10% and 90% points. Its count includes its share of the bonds, so a formally empty shell has one too.", "What a shell has below the lowest energy that is counted, as in the 2s bands of N, O and F, is left out, so its count can be short.", "Energies are from the valence-band top, and states are counted down to −12 eV. A shell may have gaps between its marks, so its centre is a mean and needn't be a level. Weight in a distant band can pull a mark far out, and the centre too.", "The shares of the highest filled and the lowest empty state are means over any states that are degenerate with them. Those within 0.3 eV can differ, since a flatter band nearby can outweigh that state.", "The rest of the states lies in shells that aren't named, such as most elements' outer s, or in no orbital, as between the atoms. Most metals' empty p shells aren't projected on, so their neighbours' counts and shares take in part of that weight.", "The d shell of La is wide enough to take in part of the neighbours' states, so its weight in the filled states can be too high.", "The f shell of La is empty in the free atom, so its count is mixed in from other states, and its weight in the filled states depends much on the projection.", "r²SCAN puts the empty f levels of La too low, so their share of the lowest empty states can be too high.", "These states are calculated without spin–orbit coupling, which would split Se 4p.", "The remaining notes are on the crystal's structure and ground state.", "The gap in r²SCAN is typically 20 to 30% too narrow, by our tests."], "structure": {"cell": {"a": 9.011, "b": 7.487, "c": 7.453, "beta": 99.47}, "sites": [["La", "4e", 0.0761, 0.1432, 0.3227], ["La", "4e", 0.3563, 0.5524, 0.2448], ["O", "4e", 0.1143, 0.0845, 0.6484], ["Se", "4e", 0.1762, 0.6359, 0.561], ["Se", "4e", 0.4213, 0.2243, 0.4719]], "relaxed_in": "r²SCAN", "starting_structure": "a calculated one from the Materials Project"}, "values": {"filled_shells": {"La 5d": {"electrons_per_atom": 1.5, "centre_eV": -2.59, "lower_mark_eV": -8.1, "upper_mark_eV": -0.9}, "La 4f": {"electrons_per_atom": 0.2, "centre_eV": -1.63, "lower_mark_eV": -3.6, "upper_mark_eV": -0.4}, "O 2p": {"electrons_per_atom": 4.7, "centre_eV": -2.86, "lower_mark_eV": -3.6, "upper_mark_eV": -1.6}, "Se 4p": {"electrons_per_atom": 4.6, "centre_eV": -1.51, "lower_mark_eV": -2.8, "upper_mark_eV": -0.5}}, "shares_within_0.3_eV_of_the_valence_band_top_percent": {"Se 4p": 83, "La 5d": 7, "La 4f": 4, "O 2p": 3, "the rest": 3}, "shares_within_0.3_eV_of_the_conduction_band_bottom_percent": {"La 5d": 71, "La 4f": 17, "Se 4p": 4, "O 2p": 1, "the rest": 6}, "shares_of_the_highest_filled_state_percent": {"Se 4p": 82, "La 5d": 8, "La 4f": 4, "O 2p": 4, "the rest": 2}, "shares_of_the_lowest_empty_state_percent": {"La 5d": 78, "La 4f": 13, "Se 4p": 3, "O 2p": 1, "the rest": 5}}, "ground_state": {"method": "r²SCAN", "program": "our DFT code", "energy_above_hull_meV_per_atom": 0, "magnetic_order": "none"}, "run_times": {"this_property": ["Our DFT code, r²SCAN single point with density of states (20 atoms, 48 k-points, 448-point k-mesh for the density of states): 90 s on 16 vCPUs (AMD EPYC)."]}}